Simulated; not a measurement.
{"formula": "ZnSb2F12", "space_group": "P-1", "property": "surface energy and band edges", "of": {"face": "(0 0 1)", "termination": "F, with F at 0.64 Å, F at 1.32 Å and Sb at 1.48 Å beneath it as cut"}, "method": {"name": "r²SCAN+rVV10 on a slab, with HSE06 for the band edges that are marked so", "program": "dft", "known_error": "In our tests on ten faces, ionisation energies were on average 0.4 eV off in HSE06 and 0.8 in r²SCAN, and up to 1.1 and 1.7 too low (MgO), and seven faces' affinities 0.3 and 0.4 eV off on average, and up to 0.9 and 1.2; the surface energy is untested."}, "notes": ["Layers, chains or molecules can stay where the learned potential left them, with forces under the limit, so the outer atoms' moves are unsure.", "The cut breaks no bond between nearest neighbours.", "The slab is bare and stoichiometric. A learned potential (PET-OMat) chose its cut and starting positions, from which r²SCAN+rVV10 relaxed it, with its middle held. A reconstruction may have been missed.", "The values leave out spin–orbit coupling.", "The remaining notes are on the crystal's structure and ground state.", "The gap of a halide in r²SCAN+rVV10 is typically 25 to 35% too narrow, by our tests."], "structure": {"cell": {"a": 4.925, "b": 5.368, "c": 8.499, "alpha": 74.48, "beta": 89.79, "gamma": 62.98}, "sites": [["Zn", "1a", 0, 0, 0], ["Sb", "2i", 0.2621, 0.5117, 0.7331], ["F", "2i", -0.0002, 0.7324, 0.8714], ["F", "2i", 0.036, 0.2588, 0.4489], ["F", "2i", 0.068, 0.2632, 0.8011], ["F", "2i", 0.4539, 0.7454, 0.7134], ["F", "2i", 0.4595, 0.7435, 0.061], ["F", "2i", 0.4606, 0.7447, 0.3698]], "relaxed_in": "r²SCAN+rVV10", "starting_structure": "a guess, made by putting other elements into another crystal's structure, and relaxing or resizing it with learned potentials", "slab": {"atoms": 45, "thickness_A": 24.3, "surface_cell": {"a": 4.92, "b": 5.37, "gamma": 63.0}}}, "values": {"surface_energy_J_per_m2": 0.15, "cleavage_energy_meV_per_A2": 18.7, "ionisation_energy_eV": 11.2, "electron_affinity_eV": 6.17, "ionisation_energy_hse06_eV": 12.42, "electron_affinity_hse06_eV": 5.85, "gap_at_face_eV": 5.03, "tensile_surface_stress_averaged_over_directions_N_per_m": 0.0, "outer_atoms_move_out_from_slab_middle_A": {"F": 0.01}}, "ground_state": {"method": "r²SCAN+rVV10", "program": "dft", "energy_above_hull_meV_per_atom": 0, "magnetic_order": "none"}, "run_times": {"this_property": ["The learned potential PET-OMat, first guess at the structure, which DFT may not use (15 atoms): 10 s on 4 vCPUs (AMD EPYC).", "The learned potential PET-OMat, screening and relaxations of candidate slabs, 3 runs (at most 128 atoms): from 2.6 min (1 face) to 7.1 min (13 faces) on 16 vCPUs, summing to 14 min.", "r²SCAN+rVV10 relaxation in a fixed cell, 8 runs (cell with vacuum): from 14 s (30 atoms, 12 k-points, 4 steps) to 5.4 min (180 atoms, 4 k-points, 8 steps) on 16 vCPUs, summing to 13 min.", "r²SCAN+rVV10 single point, 13 runs: from 6 s (15 atoms, 90 k-points) to 2.4 min (180 atoms, 5 k-points, cell with vacuum) on 16 vCPUs (Intel Xeon), summing to 8.4 min.", "r²SCAN+rVV10 single point (15 atoms, 60 k-points): 26 s on 4 vCPUs (Intel Xeon).", "r²SCAN+rVV10 single point with band energies, 4 runs (cell with vacuum): from 48 s (45 atoms, 20 k-points, bands at 38 k-points) to 7.5 min (180 atoms, 5 k-points, bands at 14 k-points) on 16 vCPUs (Intel Xeon), summing to 11 min.", "r²SCAN+rVV10 single point with band energies, 2 runs (15 atoms, bands at 1 k-point): 18 s (32 k-points) and 20 s (48 k-points) on 4 vCPUs (Intel Xeon).", "HSE06 single point with band energies (15 atoms, 32 k-points, bands at 1 k-point): 14 s on 16 vCPUs (AMD EPYC).", "HSE06 single point, 3 runs (cell with vacuum): from 73 s to 1.8 min (both of those: 45 atoms, 6 k-points) on 16 vCPUs (Intel Xeon), summing to 4.3 min.", "Together these used 14 vCPU-hours.", "These runs were for 4 cuts of its faces together."]}}